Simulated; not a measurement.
{"formula": "ZnB12O14(OH)10", "space_group": "P2_1/c", "property": "an insulator's band gap by Slater's half-occupation idea, a semilocal stand-in for GW", "method": {"name": "the DFT-1/2 method, starting from the crystal as relaxed in r²SCAN+rVV10", "program": "VASP 6.6.1; Quantum ESPRESSO 7.5 for the free atoms' tabulated potentials", "run_in": "PBEsol-1/2", "in_general": "Ferreira, Marques and Teles's method (2008) adds to PBEsol the change in an atom's potential on losing half an electron, cut off to give the widest gap. It is self-consistent, without spin–orbit coupling. Against Tran and Blaha's measured gaps (2017), ours average 0.3 eV too wide for 32 semiconductors (at worst 1.0), and too narrow for five wide-gap oxides (0.5), seven wide-gap halides (1.0), and copper(I) oxide and halides (0.9). Quantum ESPRESSO's atomic code gives that change in the potential, and VASP the levels. Our own scripts trim the change, add it to the PAW data, choose the shells and radii, and find the band edges.", "caveats": ["Its base functional and its rule for d shells were kept here partly because the alternatives overshot measured gaps further, and this crystal may have been among those compared."]}, "structure": {"cell": {"a": 11.416, "b": 8.519, "c": 8.615, "beta": 102.65}, "sites": [["Zn", "2a", 0, 0, 0], ["H", "4e", 0.1827, 0.117, 0.3492], ["H", "4e", 0.2093, 0.6421, 0.5066], ["H", "4e", 0.2659, 0.5925, 0.0693], ["H", "4e", 0.3235, 0.2252, 0.7043], ["H", "4e", 0.41, 0.0988, 0.9317], ["B", "4e", 0.0201, 0.247, 0.7511], ["B", "4e", 0.0861, 0.5184, 0.2037], ["B", "4e", 0.1471, 0.2039, 0.557], ["B", "4e", 0.2825, 0.0396, 0.14], ["B", "4e", 0.3512, 0.6011, 0.897], ["B", "4e", 0.4745, 0.5987, 0.7077], ["O", "4e", 0.0106, 0.0775, 0.7678], ["O", "4e", 0.0495, 0.2133, 0.1], ["O", "4e", 0.0842, 0.6762, 0.222], ["O", "4e", 0.1309, 0.202, 0.3812], ["O", "4e", 0.1606, 0.455, 0.116], ["O", "4e", 0.1864, 0.5353, 0.5252], ["O", "4e", 0.2653, 0.2142, 0.1194], ["O", "4e", 0.2751, 0.0033, 0.3042], ["O", "4e", 0.3293, 0.6539, 0.0373], ["O", "4e", 0.3985, 0.0006, 0.1103], ["O", "4e", 0.4196, 0.1422, 0.8295], ["O", "4e", 0.4514, 0.8464, 0.3483]], "relaxed_in": "r²SCAN+rVV10", "starting_structure": "a measured one from the Crystallography Open Database"}, "values": {"band_gap_in_PBEsol-1/2_in_eV": 8.89, "excess_of_the_least_direct_gap_over_the_band_gap_in_PBEsol-1/2_in_eV": 0}, "notes_on_the_results": {"notes": ["Band gap in PBEsol-1/2, by VASP, on the structure that r²SCAN+rVV10 gave: 8.89 eV, direct, at Γ.", "In plain PBEsol, the valence top's projection on the atoms' orbitals is 69% O p and 27% Zn d. Half an electron was taken from each of O 2p and Zn 3d.", "The radii were scanned on a coarser k-mesh, where plain PBEsol gives a gap of 5.85 eV. Each shell was scanned with the other kept shells corrected. With O 2p's potential cut off at 1.18, 1.38 and 1.62 Å, the gap is 8.62, 8.89 and 8.59 eV, against 6.14 without it, so 1.37 Å was taken, at the peak of a curve through those. With Zn 3d's potential cut off at 0.72, 0.84 and 0.98 Å, the gap is 8.80, 8.89 and 8.77 eV, against 7.53 without it, so 0.83 Å was taken, at the peak of a curve through those.", "With the correction, the projection is 78% O p and 20% Zn d at the valence top, and 42% Zn s and 33% O s at the conduction bottom. Only 48% of the bottom projects on the atoms' orbitals, so much of it lies outside their spheres, which those shares don't show.", "Band gap in r²SCAN+rVV10 itself, by our DFT code in the ground state: 6.39 eV, direct, at Γ."]}, "run_times": {"this_calculation": ["VASP, PBEsol-1/2 ground state and band-edge search, with the coarser runs that choose the correction (94 atoms, 12 k-points): 1.8 h on 16 vCPUs (Intel Xeon)."]}}